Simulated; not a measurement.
{"formula": "Cu2GeF6", "space_group": "P4_2/mnm", "property": "band gap", "method": {"name": "HSE06, without phonons or spin–orbit coupling, but for the values that name the coupling", "program": "dft", "known_error": "In our tests on 80 compounds of Cu or Ag, HSE06 missed the measured gap by 0.35 eV on average, and was usually too narrow."}, "notes": ["HSE06's band edges were sought on its k-mesh, at points where the ground state's bands lie at or near their edges, and where its own levels pointed to a narrower gap. So a place that symmetry doesn't fix is usually taken from those bands, and is only rough.", "The change that spin–orbit coupling makes to the gap is from HSE06 made self-consistent with it.", "Coordinates of k are in the reciprocal axes of the conventional cell.", "The remaining notes are on the crystal's structure and ground state.", "r²SCAN puts Cu's and Ag's filled d levels too high, so such a compound's gap is typically 1 to 2 eV too narrow, and can close."], "values": {"band_gap_eV": 1.84, "gap_type": "indirect, but nearly direct", "valence_top_at": "near k = (0.25, 0, 0)", "conduction_bottom_at": "Γ", "least_direct_gap_eV": 1.86, "least_direct_gap_at": "Γ", "band_gap_with_spin_orbit_eV": 1.8, "least_direct_gap_with_spin_orbit_eV": 1.82}, "structure": {"cell": {"a": 4.971, "c": 9.049}, "sites": [["Cu", "4e", 0, 0, 0.3527], ["Ge", "2a", 0, 0, 0], ["F", "4f", 0.2567, 0.2567, 0], ["F", "8j", 0.3194, 0.3194, 0.3558]], "relaxed_in": "r²SCAN", "starting_structure": "a calculated one from the Alexandria database"}, "ground_state": {"method": "r²SCAN", "program": "dft", "energy_above_hull_meV_per_atom": 151, "band_gap_eV": 0.0, "magnetic_order": "none"}, "notes_on_the_results": {"notes": ["The structure was relaxed as a metal's, since r²SCAN leaves it no gap."]}, "run_times": {"this_property": ["HSE06 single point with band energies (18 atoms, 64 k-points, bands at 2 k-points): 27 s on 16 vCPUs (AMD EPYC).", "r²SCAN+SOC single point with band energies (18 atoms, 128 k-points, with a search for the band edges over many further k-points): 17 s on 16 vCPUs (AMD EPYC).", "HSE06+SOC single point with band energies (18 atoms, 64 k-points, bands at 1 k-point): 1.8 min on 32 vCPUs (AMD EPYC).", "Together these used 68 vCPU-minutes."]}}